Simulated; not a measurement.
{"film": "amorphous In–Zn oxide (In:Zn = 5:1)", "defect": "one added H", "method": "Plane-wave PAW DFT in VASP 6.6.1, with the potentials In_d, Ga_d_GW, Zn, O and H, at 450 eV, in a periodic amorphous cell of about 72 metal atoms, made self-consistent at the one k-point (¼, ¼, ¼). Each run begins with a rough one in PBEsol, which in a charged cell gives a BRMIX warning, as it starts from neutral atoms. Every run is a single point at a structure that r²SCAN relaxed in our DFT code, in a cell that a learned potential had quenched. A defect's structure is a minimum from a search about one site. It needn't be the lowest there, nor its charge the stable one. The cell has one defect for about 100 O, and a uniform background cancels any charge. Its O are matched to the perfect film's by the least movement, which also names any vacant site, and a distance from the defect is from the nearest of that site and its H. r²SCAN and LAK are meta-GGAs, and HSE06 is a screened hybrid. A shift is a core electron's binding energy, as XPS sees it, less its element's mean in the perfect cell. An initial-state shift has no hole, and is that of the depth of r²SCAN's 1s level, for the metals too. A shift with the hole comes from the cost in total energy of taking an electron from one atom's O 1s, In 3d, Ga 2p or Zn 2p shell and out of the cell, while the valence electrons relax, without spin, and the atoms and the other core electrons are held. That cost less the 1s level's depth is set against its mean over eight O, or two atoms of that metal, drawn at random from the perfect cell, and the difference is added to the initial-state shift. A defect's cell is aligned with the perfect one on the levels of the half of the atoms that lie furthest from the defect. The atoms described are any hydroxyl's O, the nearest metal to any H on metal and, where electrons are trapped, the nearby metal or pair of metals whose spheres gain most s electrons in r²SCAN. Beside an H, those must also match the metals that hold the electrons in our DFT code. If that leaves no O or no metal, the most changed one is added, which is that within 4 Å whose 1s level the defect moves most, up or down. In, Ga and Zn count as bonded to O within 2.65, 2.35 and 2.5 Å, and to H within 2.45, 2.2 and 2.25, and H to O within 1.3.", "film's_making": "The film is modelled by 7 cubic, periodic and stoichiometric cells of 174 atoms, with no surface and no hydrogen of their own. A learned potential cooled each from a melt, at 30 K/ps from 1,900 to 700 K, at no pressure. Most compositions were cooled more slowly, but those like this one then tend to crystallise. 1 more of this film's cells was dropped for beginning to crystallise. r²SCAN relaxed the cells to zero pressure, though a cube keeps a shear stress of about 1 GPa, and aged them: it put a vacancy (neutral, and +2) or a proton at each O, or a hydride beside each metal atom, relaxed, undid that and relaxed again, and kept any form that was over 0.04 eV lower with no O–O or metal–metal bond. A wider search can still find lower ones. A sputtered or ALD film isn't made so, and its structure may differ.", "known_errors": "An initial-state shift can have the wrong sign beside a defect: in our first 450 or so defects, r²SCAN's hole added 0.4 to 1.0 eV at a hydroxyl, and took 0.3 to 1.0 eV from a metal with trapped electrons, 0.2 ± 0.1 from a hydride's metal and 0.1 ± 0.2 from an O beside a vacancy. Beside a charged defect that was alone, with no free carriers, the shifts would be roughly 0.2 eV higher for each positive charge and lower for each negative one, which can be 100% of them, and that isn't added. The few drawn atoms leave the zero of the shifts with a hole unsure by about 0.04 eV, or 8% of a shift of 0.5 eV. In five defects' cells, a cutoff of 600 eV or four k-points moved r²SCAN's shifts by at most 0.01 eV, or 2% of their mean size. Between gases, such shifts were within about 5% of those of PySCF with all electrons, though each metal had only two or three gases. No larger cell was tried, and no second code has repeated a film.", "lab_check": "Against hydroxyls' measured O 1s shifts in eight crystalline hydroxides and oxyhydroxides, r²SCAN's were 14% (0.16 eV) off on average, mostly too small, which passes our bar of 25%. LAK's and HSE06's were 12% off. In amorphous InGaZnO₄, ZnGa₂O₄ and ZnAl₂O₄, seven separations of O 1s from a metal's line, less the same in that metal's own oxide, were 92% (0.23 eV) off in r²SCAN, which misses that bar, though the sources themselves scatter by 0.1 to 0.3 eV. The shifts of metal–metal bonds in GaSe and InSe had the right sign and were 33% too small, but are too few for a test. No shift at a vacancy or a hydride was checked.", "series": "XPS shifts: added H atoms in amorphous In–Zn oxide (In:Zn = 5:1)", "cell": {"name": "cell 1, site 151", "atoms_with_no_defect": "In60 Zn12 O102", "side_Å": 13.3, "film's_density_g/cm³": 6.63}, "charge": "+1", "hydrogen_is": "a hydroxyl", "atoms_within_4_Å_of_the_defect_or_described_below,_by_their_numbers_in_this_cell,_xyz_in_Å": "H 174: 0.00 0.00 0.00; O 91: -0.41 -0.78 -0.44; O 168: 1.52 0.21 1.05; In 47: 1.03 -1.99 0.85; Zn 63: -2.26 -0.98 0.44; In 49: -0.38 -0.13 -2.58; O 129: -2.61 0.73 -0.35; O 149: 0.27 2.86 0.12; Zn 65: 0.92 2.02 1.85; O 151: 1.96 0.36 -2.18; In 17: -1.80 2.58 -0.64; O 123: -0.64 2.03 -2.43; In 57: 3.23 0.30 -0.24; O 86: 2.75 -1.84 -0.37; O 141: -0.27 -3.46 0.32; In 28: 1.31 2.75 -1.76; O 120: 0.76 -1.87 2.91; O 138: -2.60 -0.91 2.34; O 130: 0.28 -2.21 -2.91; O 112: 0.47 1.00 3.54; In 36: 2.21 -0.32 3.03; Zn 68: 2.22 -1.64 -2.58; Zn 61: -1.39 0.40 3.51", "about_this_form": ["A wider search in r²SCAN has since found a lower form at this site and charge."], "atoms": [{"line": "O 1s of atom 91", "is": "a hydroxyl's O", "neighbours_(and_how_many_O_each_metal_has)": "Zn at 2.06 Å (4 O), In at 2.23 Å (6 O), In at 2.28 Å (5 O); H at 0.982 Å", "from_the_defect_Å": 0.98, "in_the_perfect_film": "Zn at 1.95 Å (4 O), In at 2.14 Å (6 O), In at 2.15 Å (5 O), In at 2.47 Å (6 O)", "moved_from_there_Å": 0.63, "initial-state_shift_in_r²SCAN_eV": 1.08, "of_which_the_change_from_the_perfect_film_eV": 1.19, "shift_with_the_hole_eV": {"r²SCAN": 1.82, "LAK": 1.94, "HSE06": 1.82}}, {"line": "In 3d of atom 47", "is": "the most changed metal within 4 Å", "neighbours": "O at 2.03, 2.09, 2.11, 2.26 and 2.28 Å; nearest metal In at 2.99 Å", "from_the_defect_Å": 2.39, "in_the_perfect_film": "O at 2.04, 2.15, 2.15, 2.15 and 2.18 Å; nearest metal In at 3.00 Å", "moved_from_there_Å": 0.26, "initial-state_shift_in_r²SCAN_eV": 0.3, "of_which_the_change_from_the_perfect_film_eV": 0.51, "shift_with_the_hole_eV": {"r²SCAN": 0.29, "LAK": 0.27, "HSE06": 0.33}}], "other_atoms_within_4_Å": {"columns": "the atom (and its neighbours), its distance from the defect in Å, its initial-state shift in r²SCAN, and the change in that from the perfect film, in eV", "rows": ["O 168 (In3Zn) 1.85 -0.10 0.04", "Zn 63 (4 O) 2.50 0.08 0.22", "In 49 (6 O) 2.61 0.21 0.11", "O 129 (In2Zn) 2.73 -0.38 0.04", "O 149 (In3Zn) 2.88 0.39 0.06", "Zn 65 (5 O) 2.89 -0.41 0.07", "O 151 (In4Zn) 2.96 0.02 0.05", "In 17 (6 O) 3.21 0.29 0.06", "O 123 (In4) 3.23 0.39 0.07", "In 57 (6 O) 3.26 -0.07 0.10", "O 86 (In3Zn) 3.33 0.14 0.24", "O 141 (In3) 3.49 0.16 0.64", "In 28 (6 O) 3.52 0.29 0.02", "O 120 (In3) 3.55 -0.35 0.15", "O 138 (In2Zn2) 3.62 0.37 0.01", "O 130 (In3Zn) 3.67 0.23 0.29", "O 112 (In2Zn2) 3.70 -0.23 0.05", "In 36 (6 O) 3.76 -0.08 0.02", "Zn 68 (5 O) 3.78 -0.04 0.03", "Zn 61 (4 O) 3.80 0.20 0.02"]}, "initial-state_shifts_in_r²SCAN_of_the_cell's_101_O_other_than_a_hydroxyl's": {"mean_change_from_the_perfect_film_of_the_11_within_4_Å_eV": 0.15, "greatest_eV": {"here": 0.69, "at_the_same_sites_in_the_perfect_film": 0.69}, "number_over_+0.8_eV": {"here": 0, "at_the_same_sites_in_the_perfect_film": 0}}, "rough_addition_to_the_shifts_beside_the_defect_if_it_were_alone,_with_no_background_or_free_carriers,_as_a_point_charge_in_the_film's_calculated_static_permittivity_eV": 0.16, "mean_seconds_for_one_hole_on_16_vCPUs,_with_the_last_two_starting_from_r²SCAN's_orbitals": {"the start in PBEsol": 288, "r²SCAN": 414, "LAK": 622, "HSE06": 2773}, "run_times": ["r²SCAN ground state, with core levels and field gradients, in VASP, 2 runs (174 to 175 atoms): 567 to 740 s each on 16 vCPUs (AMD EPYC).", "single points with a core hole in r²SCAN, then LAK, then HSE06, in VASP, 2 runs (175 atoms): 3,332 to 4,864 s each on 16 vCPUs (AMD EPYC, Intel Xeon).", "LAK ground state, with core levels and field gradients, in VASP (175 atoms): 627 s on 16 vCPUs (Intel Xeon).", "HSE06 ground state, with core levels and field gradients, in VASP (175 atoms): 3,142 s on 16 vCPUs (AMD EPYC)."]}